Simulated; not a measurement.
{"formula": "Li4TlMn3Cl12", "space_group": "P1", "property": "electric field gradients and quadrupole couplings", "method": {"name": "r²SCAN+U+rVV10 (U = 1.7 eV on Mn)", "program": "dft", "known_error": "In our tests on 74 crystals, none a known magnet or with a U, 83 quadrupole couplings lay typically 10% from the measured ones, but small ones can be far off, and in four salts with nearly degenerate d orbitals Fe's Mössbauer splittings were mostly 1.6 to 3 times too large."}, "notes": ["The gradients are for atoms at rest. Vzz is the tensor's principal value of largest size. A coupling is the size of eQVzz/h, for the isotope's tabulated quadrupole moment Q (Stone, IAEA, INDC(NDS)-0833, 2021). A site's number counts its element's sites in the structure's order.", "Spin–orbit coupling is left out, which can move the gradients at and beside Tl. In our tests it moved some heavy elements' by next to nothing, and Bi's in Bi₂Se₃ by over half.", "We haven't compared a gradient at Tl with measurement, so the known error doesn't cover it.", "The gradients are those of the magnetic state, whose order, uneven filling of the orbitals or slight distortion can give a site a gradient or an asymmetry that the structure's symmetry forbids. Where it makes a site's atoms differ, the largest is given. An NQR line leaves out the hyperfine field of that order, which would split it.", "The remaining notes are on the crystal's structure and ground state.", "In our tests on five chlorides and bromides, the gap in r²SCAN with a U was up to 1.5 eV too narrow.", "r²SCAN+U+rVV10 can choose the wrong magnetic order, or give one to a crystal that really has none.", "With a U, an order of the d orbitals can distort a crystal far more than it really does."], "caution": "Some of these results are doubtful; see the notes after them.", "structure": {"cell": {"a": 7.988, "b": 8.203, "c": 8.244, "alpha": 108.91, "beta": 105.65, "gamma": 109}, "sites": [["Li", "1a", 0, 0, 0], ["Li", "1a", 0.1279, 0.4109, 0.4778], ["Li", "1a", 0.4485, 0.3588, 0.9657], ["Li", "1a", 0.7321, 0.1507, 0.866], ["Tl", "1a", 0.0038, 0.848, 0.4691], ["Mn", "1a", 0.1576, 0.5854, 0.0652], ["Mn", "1a", 0.5331, 0.0469, 0.1712], ["Mn", "1a", 0.6841, 0.4471, 0.6409], ["Cl", "1a", 0.0189, 0.5654, 0.7062], ["Cl", "1a", 0.0903, 0.2394, 0.8992], ["Cl", "1a", 0.2046, 0.931, 0.1787], ["Cl", "1a", 0.2465, 0.6428, 0.3902], ["Cl", "1a", 0.3684, 0.3317, 0.628], ["Cl", "1a", 0.4139, 0.0247, 0.8517], ["Cl", "1a", 0.4916, 0.707, 0.0882], ["Cl", "1a", 0.5873, 0.3933, 0.3035], ["Cl", "1a", 0.6566, 0.1366, 0.542], ["Cl", "1a", 0.7177, 0.7562, 0.7296], ["Cl", "1a", 0.7989, 0.4856, 0.9912], ["Cl", "1a", 0.8735, 0.1426, 0.2005]], "relaxed_in": "r²SCAN+U+rVV10 (U = 1.7 eV on Mn)", "starting_structure": "a calculated one from the Alexandria database"}, "values": {"sites": {"Li1": {"Vzz_1e21_V_per_m2": -0.044, "asymmetry": 0.9, "isotope": "7Li", "quadrupole_coupling_size_MHz": 0.042, "highest_NQR_line_MHz": 0.024}, "Li2": {"Vzz_1e21_V_per_m2": 0.052, "asymmetry": 0.65, "isotope": "7Li", "quadrupole_coupling_size_MHz": 0.051, "highest_NQR_line_MHz": 0.027}, "Li3": {"Vzz_1e21_V_per_m2": -0.044, "asymmetry": 0.22, "isotope": "7Li", "quadrupole_coupling_size_MHz": 0.043, "highest_NQR_line_MHz": 0.022}, "Li4": {"Vzz_1e21_V_per_m2": -0.09, "asymmetry": 0.41, "isotope": "7Li", "quadrupole_coupling_size_MHz": 0.087, "highest_NQR_line_MHz": 0.045}, "Tl": {"Vzz_1e21_V_per_m2": -10.7, "asymmetry": 0.1}, "Mn1": {"Vzz_1e21_V_per_m2": 1.36, "asymmetry": 0.69, "isotope": "55Mn", "quadrupole_coupling_size_MHz": 10.9, "highest_NQR_line_MHz": 3.03}, "Mn2": {"Vzz_1e21_V_per_m2": 1.39, "asymmetry": 0.17, "isotope": "55Mn", "quadrupole_coupling_size_MHz": 11.1, "highest_NQR_line_MHz": 3.31}, "Mn3": {"Vzz_1e21_V_per_m2": -3.31, "asymmetry": 0.29, "isotope": "55Mn", "quadrupole_coupling_size_MHz": 26.4, "highest_NQR_line_MHz": 7.78}, "Cl1": {"Vzz_1e21_V_per_m2": 12.7, "asymmetry": 0.57, "Vzz_axis": "towards a neighbouring Mn", "isotope": "35Cl", "quadrupole_coupling_size_MHz": 25.1, "highest_NQR_line_MHz": 13.2}, "Cl2": {"Vzz_1e21_V_per_m2": -5.28, "asymmetry": 0.91, "Vzz_axis": "at 53° to its shortest bond (to Li)", "isotope": "35Cl", "quadrupole_coupling_size_MHz": 10.4, "highest_NQR_line_MHz": 5.89}, "Cl3": {"Vzz_1e21_V_per_m2": -5.14, "asymmetry": 0.31, "Vzz_axis": "at 46° to its shortest bond (to Li)", "isotope": "35Cl", "quadrupole_coupling_size_MHz": 10.1, "highest_NQR_line_MHz": 5.15}, "Cl4": {"Vzz_1e21_V_per_m2": 5.27, "asymmetry": 0.73, "Vzz_axis": "towards a neighbouring Mn", "isotope": "35Cl", "quadrupole_coupling_size_MHz": 10.4, "highest_NQR_line_MHz": 5.66}, "Cl5": {"Vzz_1e21_V_per_m2": 14.7, "asymmetry": 0.37, "Vzz_axis": "towards a neighbouring Mn", "isotope": "35Cl", "quadrupole_coupling_size_MHz": 29.0, "highest_NQR_line_MHz": 14.8}, "Cl6": {"Vzz_1e21_V_per_m2": 4.64, "asymmetry": 0.51, "Vzz_axis": "towards a neighbouring Mn", "isotope": "35Cl", "quadrupole_coupling_size_MHz": 9.17, "highest_NQR_line_MHz": 4.78}, "Cl7": {"Vzz_1e21_V_per_m2": -7.31, "asymmetry": 0.32, "Vzz_axis": "at 83° to its shortest bond (to Mn)", "isotope": "35Cl", "quadrupole_coupling_size_MHz": 14.4, "highest_NQR_line_MHz": 7.34}, "Cl8": {"Vzz_1e21_V_per_m2": -6.67, "asymmetry": 0.56, "Vzz_axis": "at 88° to its shortest bond (to Mn)", "isotope": "35Cl", "quadrupole_coupling_size_MHz": 13.2, "highest_NQR_line_MHz": 6.93}, "Cl9": {"Vzz_1e21_V_per_m2": 14.6, "asymmetry": 0.84, "Vzz_axis": "towards a neighbouring Mn", "isotope": "35Cl", "quadrupole_coupling_size_MHz": 28.7, "highest_NQR_line_MHz": 16.0}, "Cl10": {"Vzz_1e21_V_per_m2": 16.8, "asymmetry": 0.12, "Vzz_axis": "towards a neighbouring Mn", "isotope": "35Cl", "quadrupole_coupling_size_MHz": 33.2, "highest_NQR_line_MHz": 16.6}, "Cl11": {"Vzz_1e21_V_per_m2": -3.68, "asymmetry": 0.69, "Vzz_axis": "towards a neighbouring Li", "isotope": "35Cl", "quadrupole_coupling_size_MHz": 7.26, "highest_NQR_line_MHz": 3.91}, "Cl12": {"Vzz_1e21_V_per_m2": -5.22, "asymmetry": 0.67, "Vzz_axis": "at 66° to its shortest bond (to Li)", "isotope": "35Cl", "quadrupole_coupling_size_MHz": 10.3, "highest_NQR_line_MHz": 5.53}}}, "ground_state": {"method": "r²SCAN+U+rVV10", "program": "dft", "energy_above_hull_meV_per_atom": 56, "magnetic_order": "ferrimagnetic"}, "notes_on_the_results": {"notes": ["By Löwdin's projections, Cl10's p orbital along the axis of Vzz holds 1.68 electrons, and the two across it 1.93 each on average; Cl5's p orbital along the axis of Vzz holds 1.70 electrons, and the two across it 1.93 each on average; Cl9's p orbital along the axis of Vzz holds 1.68 electrons, and the two across it 1.92 each on average. These counts move charge from anions to cations, so they compare only between sites with like neighbours, and to about 0.03 electron. In our tests such counts followed large changes of a gradient, but not always those of about 10%.", "Where the asymmetry is near 1, Vzz's sign and axis say little.", "The remaining notes are on the crystal's structure and ground state.", "The crystal's relaxation began in space group R32 with 20 atoms in the primitive cell, and didn't keep that symmetry.", "Against the structure on which the magnetic orders were first compared, the lowest one's relaxation strains the crystal by up to 7.2% and shifts atoms by up to 1.63 Å.", "The electrons with a U may settle in several states, and this is the lowest that a search found in this cell."]}, "run_times": {"this_property": ["r²SCAN+U+rVV10 single point with electric field gradients (40 atoms, 128 k-points, spin-polarised): 21 min on 16 vCPUs (Intel Xeon).", "r²SCAN+U+rVV10 single point (40 atoms, 128 k-points, spin-polarised): 9.1 min on 32 vCPUs (Intel Xeon).", "Together these used 11 vCPU-hours."]}}